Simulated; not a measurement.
{"formula": "C14H16O", "space_group": "P-1", "property": "band gap", "method": {"name": "HSE06, without phonons or spin–orbit coupling, but for the values that name the coupling", "program": "dft", "known_error": "In our tests on crystals of molecules or rare-gas atoms, HSE06's gap was 2 to 4.6 eV narrower than our G₀W₀'s and 3.8 narrower than one measured band gap, though 0.3 above one edge of absorption."}, "notes": ["Coordinates of k are in the reciprocal axes of the conventional cell."], "values": {"band_gap_eV": 4.36, "gap_type": "direct", "valence_top_at": "zone-boundary point k = (0.5, 0.5, 0.5)", "conduction_bottom_at": "zone-boundary point k = (0.5, 0.5, 0.5)", "least_direct_gap_eV": 4.36, "band_gap_with_spin_orbit_eV": 4.36}, "structure": {"cell": {"a": 7.245, "b": 7.995, "c": 9.047, "alpha": 83.52, "beta": 80.81, "gamma": 80.62}, "sites": [["C", "2i", 0.1863, 0.0981, 0.1076], ["C", "2i", 0.1853, 0.8922, 0.3393], ["C", "2i", 0.2234, 0.1207, 0.9381], ["C", "2i", 0.2219, 0.9117, 0.1682], ["C", "2i", 0.2421, 0.3971, 0.1214], ["C", "2i", 0.2397, 0.295, 0.8673], ["C", "2i", 0.246, 0.3257, 0.7112], ["C", "2i", 0.2527, 0.4269, 0.9537], ["C", "2i", 0.2665, 0.184, 0.3471], ["C", "2i", 0.2656, 0.4855, 0.6399], ["C", "2i", 0.274, 0.587, 0.8799], ["C", "2i", 0.2802, 0.6166, 0.7251], ["C", "2i", 0.2977, 0.2109, 0.1757], ["C", "2i", 0.306, 0.9967, 0.4044], ["H", "2i", 0.0347, 0.146, 0.1377], ["H", "2i", 0.0351, 0.9353, 0.3768], ["H", "2i", 0.0961, 0.4391, 0.1725], ["H", "2i", 0.1193, 0.2355, 0.3883], ["H", "2i", 0.1328, 0.8393, 0.1218], ["H", "2i", 0.2141, 0.7577, 0.38], ["H", "2i", 0.2339, 0.2212, 0.6487], ["H", "2i", 0.2805, 0.9827, 0.5274], ["H", "2i", 0.2695, 0.5084, 0.5191], ["H", "2i", 0.2854, 0.6908, 0.9437], ["H", "2i", 0.2954, 0.743, 0.6717], ["H", "2i", 0.3302, 0.4772, 0.1604], ["H", "2i", 0.3568, 0.2581, 0.391], ["H", "2i", 0.3691, 0.8588, 0.1296], ["H", "2i", 0.4488, 0.1725, 0.137], ["H", "2i", 0.4557, 0.9488, 0.3706], ["O", "2i", 0.2397, 0.0009, 0.8612]], "relaxed_in": "r²SCAN+rVV10", "starting_structure": "a measured one from the Crystallography Open Database"}, "ground_state": {"method": "r²SCAN+rVV10", "program": "dft", "energy_above_hull_meV_per_atom": 106, "band_gap_eV": 3.19, "magnetic_order": "none"}, "notes_on_the_results": {"notes": ["Spin–orbit coupling doesn't change the gap in r²SCAN on this structure, and so is taken not to change HSE06's.", "The remaining notes are on the crystal's structure and ground state.", "Its volume ends 7% smaller than in the measured structure from which it began. The calculation leaves out thermal and zero-point expansion."]}, "run_times": {"this_property": ["HSE06 single point with band energies (62 atoms, 12 k-points, bands at 8 k-points): 17 s on 16 vCPUs (AMD EPYC).", "r²SCAN single point, 2 runs (62 atoms): 7 s (24 k-points) and 15 s (80 k-points) on 16 vCPUs (AMD EPYC).", "r²SCAN single point with band energies, 2 runs (62 atoms, 24 k-points): 11 s (bands at 46 k-points) and 18 s (bands at 107 k-points) on 16 vCPUs (AMD EPYC).", "r²SCAN+SOC single point with band energies (62 atoms, 24 k-points, with a search for the band edges over many further k-points): 18 s on 16 vCPUs (AMD EPYC).", "Together these used 23 vCPU-minutes.", "Of these, the runs added for a study of the band edges with spin–orbit coupling (methods run: r²SCAN, r²SCAN+SOC) used 18 vCPU-minutes.", "A calculation may also rest on runs that weren't added for it."]}}